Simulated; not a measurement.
{"formula": "Ca2B2O5", "space_group": "P2_12_12_1", "property": "piezoelectric response", "method": {"name": "r²SCAN, from the Berry phases and stresses of strained cells, the Born charges and the vibrations at Γ, at 0 K", "program": "dft", "known_error": "In our tests of r²SCAN on three crystals like wurtzite, d₃₃ was 2 to 20% from the measured one, and a soft crystal's coefficients, or those whose electrons' and atoms' parts largely cancel, can be much further off."}, "notes": ["The coefficients are the independent ones of one domain, in Voigt's notation, with x along a and y in the plane of a and b. e is for a held strain, and d for a free crystal.", "The remaining notes are on the crystal's structure and ground state.", "The gap in r²SCAN is typically 20 to 30% too narrow, by our tests."], "structure": {"cell": {"a": 3.545, "b": 6.342, "c": 19.217}, "sites": [["Ca", "4a", 0.2045, 0.1988, 0.2893], ["Ca", "4a", 0.2027, 0.058, 0.5619], ["B", "4a", 0.1439, 0.4984, 0.5825], ["B", "4a", 0.1845, 0.2841, 0.8437], ["O", "4a", 0.0019, 0.2019, 0.9039], ["O", "4a", 0.1879, 0.5154, 0.3523], ["O", "4a", 0.2007, 0.4422, 0.5153], ["O", "4a", 0.2072, 0.3596, 0.635], ["O", "4a", 0.2094, 0.1745, 0.7832]], "relaxed_in": "r²SCAN", "starting_structure": "a measured one from the Crystallography Open Database"}, "values": {"largest_longitudinal_e_C_per_m2": 0.07, "largest_longitudinal_d_pC_per_N": 1.1, "largest_shear_d_pC_per_N": 4.6, "size_of_hydrostatic_d_pC_per_N": 0.0, "largest_longitudinal_g_mV_m_per_N": 16.2, "largest_thickness_coupling_k2_percent": 0.0, "largest_shear_thickness_coupling_k2_percent": 0.5, "largest_clamped_film_e31f_C_per_m2": 0.16, "largest_harvesting_figure_GPa": 0.4, "e_C_per_m2": {"e14": -0.03, "e25": 0.16, "e36": 0.05}, "d_pC_per_N": {"d14": -0.6, "d25": 4.6, "d36": 1.5}, "elastic_constants_GPa": {"C11": 120, "C12": 54.9, "C13": 65.8, "C22": 197, "C23": 65.2, "C33": 159, "C44": 50.5, "C55": 33.9, "C66": 34.5}}, "ground_state": {"method": "r²SCAN", "program": "dft", "energy_above_hull_meV_per_atom": 0, "magnetic_order": "none"}, "notes_on_the_results": {"notes": ["The longitudinal e is largest in size along (x, y, z) = (0.58, 0.58, 0.58), at +0.07 C/m². Of that, −0.02 comes from the electrons with the atoms held, and +0.09 from the atoms' shifts, to which the vibration at 280 cm⁻¹ (49% Ca and 45% O, by kinetic energy) gives +0.06.", "A plate's most nearly longitudinal thickness vibration has a coupling k² of under 0.1%, however the plate is cut. A shear thickness vibration's k² is up to 0.5%, with the normal along (x, y, z) = (0.00, 0.70, 0.71). Its motion is along (x, y, z) = (1.00, 0.00, 0.00), with an e of 0.10 C/m² in size and a stiffness at zero field of 34.2 GPa. The static permittivity along that normal is 7.7.", "In a film that its substrate holds in the plane, the transverse coefficient e₃₁,f, which is the charge on its faces for a stretch in the plane, is up to 0.16 C/m² in size, with the film's normal along (x, y, z) = (0.37, 0.89, 0.28). With that normal, e₃₁,f is −0.16 C/m² for a stretch along (x, y, z) = (0.71, −0.07, −0.70), against +0.09 for one across that. Of the −0.16, +0.03 comes from the electrons with the atoms held, and −0.19 from the atoms' shifts, to which the vibration at 280 cm⁻¹ (49% Ca and 45% O, by kinetic energy) gives −0.15. The harvesting figure e₃₁,f²/ε is up to 0.4 GPa, with the normal along (x, y, z) = (0.40, 0.87, 0.30), where the film's relative permittivity is 7.8.", "In size, the largest longitudinal d is 1.1 pC/N, along (x, y, z) = (0.58, 0.58, 0.58). The largest voltage coefficient g of a plate with electrodes on its faces, which is d over the free crystal's permittivity, both along its normal, is 16.2 mV m/N, along (x, y, z) = (0.58, 0.58, 0.58). The largest shear coefficient of any cut is 4.6 pC/N in size, with the field along b, and the shear in the plane normal to the field. The crystal isn't polar, so an equal pressure on all sides gives no polarisation."]}, "run_times": {"this_property": ["r²SCAN DFPT Γ-point phonons, permittivity and Born charges with their ground state (36 atoms, 24 k-points, further k-points of its own for the field's response): 2.2 min on 16 vCPUs (AMD EPYC).", "r²SCAN single point with Berry-phase polarisation, 7 runs (36 atoms, 56 k-points): 53 to 85 s each on 16 vCPUs (AMD EPYC), summing to 7.5 min.", "Together these used 2.6 vCPU-hours."]}}